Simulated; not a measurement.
{"step": "Co(Me-amd)2* → Co(Me-amd)* + Me-amd*", "covered_by": "I*, 9 in the cell, or 6.1 a nm²", "abbreviations": {"Me-amd": "N,N'-dimethylacetamidinate, C4H9N2"}, "face": "CoSi₂(111)", "about": "Part of a network of reactions for the thermal atomic layer deposition of CoSi2 on itself. The slab was cut from the crystal at rev-vdW-DF2's lattice (a = 5.349 Å), and is 10.7 Å thick, with its lowest 50% of atoms held and Si outermost. In rev-vdW-DF2 it had the lowest surface energy of 18 endings of 9 low-index faces that aren't polar, each in its smallest cell, at chemical potentials midway between those of the film's equilibria with its two neighbouring solids. In rev-vdW-DF2's tests of this slab with Cl, CO and an adatom, a finer k-mesh than the energies' moved an energy of adsorption by up to 0.02 eV (1.6%), a wider cell (where the site was the same) by 0.01 eV (1.2%), and more held layers by 0.09 eV (7.5%), where the percentages are of those energies' mean size.", "method": "Plane-wave PAW DFT in our DFT code. rev-vdW-DF2 made the structures and vibrations, from starts that learned potentials proposed, and r²SCAN+rVV10, optB88-vdW and RPBE are single points on those structures. optB88-vdW is close kin to rev-vdW-DF2, so their agreement shows little. RPBE has no dispersion, so it binds large fragments too weakly, to the slab and to each other. A star marks what is adsorbed. Energies are electronic, with no zero-point energy unless they say so. PET-MAD ran with D3 dispersion. The slab is Co48Si96, with its lowest 72 atoms held, in a cell of 1.49 nm² by 30 Å, with a dipole correction. Its k-mesh is 2×2 shifted for structures and 3×3 shifted for energies, which are extrapolated from a Gaussian smearing of 0.2 eV. Each energy had a search for lower electronic states. rev-vdW-DF2's also tested for a magnet, and the other methods have spin only where it found one. In a bond or a structure the slab's atoms are marked (s) and the layer's (l), and z is from the slab's highest atom under the layer alone. Atoms count as bonded within 1.22 times the sum of their covalent radii plus 0.1 Å, and hollows of different stacking aren't told apart. Wavenumbers are with the slab held still, so by the reduced mass the stretch of a bond to one of its atoms is too low, by up to about half where that atom is much the lighter. The layer is held still too, so the stretch of a heavy atom's bond to one of its light atoms can be several times too low. The layer's copies are spectators, and whatever the equation names is added to them. Every structure has that same count, which stay whole on the slab but are arranged anew, and its energy is taken against the layer alone, as its own search arranged it, which needn't be the lowest way. What is added can squeeze the spectators into the rest of a small cell, which can cost more than on a wide face at this coverage. Only a metal atom that is added, bare or in a complex, may bond to spectators, and not if one of its ligands is their like. Any other bond to one counts as another species, and so as another step. Whether such a layer would form, or last at a process's temperature, isn't tested here. Each reactant and product is at its lowest found, in a cell of its own with the whole layer. But Co(Me-amd)2* was sought by landing the free molecule, so a lower form may lie behind a barrier. A path may pass through such a form, and the values still count from the given one.", "the_layer_alone_in_rev-vdW-DF2": {"copies_by_their_bonds": {"I to 1 Co and 1 Si": 3, "I to 1 Si": 3, "I to 1 Co and 2 Si": 3}}, "search": "The learned potential PET-MAD began 32 scans, tried tops in 80 further arrangements of the spectators, and refined the lowest.", "known_errors": ["Against 15 barriers of small molecules on Ru, Rh, Ir and NiAl, derived from measurements (three are those of functionals that match molecular beams, one of them RPBE), the mean absolute error was 0.41 eV (46% of the mean size) in rev-vdW-DF2, 0.50 (55%) in r²SCAN+rVV10, 0.35 (39%) in optB88-vdW and 0.16 (18%) in RPBE. On average rev-vdW-DF2 put the 7 from the gas 0.56 eV (77%) too low, the 5 splittings on the surface 0.29 eV (31%) too low and the 3 recombinations 0.28 eV (22%) too high. In rev-vdW-DF2, 29 differences between them of over 0.2 eV (0.87 on average) were 58% off, and 86% had the right sign. So rev-vdW-DF2 missed our pass mark (0.2 eV and 25%, with differences under 50% off and 85% right in sign). RPBE met it. Trends between faces are barely tested. No measured case had a halogen, a precursor or a large ligand, or was on Mo or a silicide.", "In all 26 whole reactions that were checked against tabulated enthalpies (of metal halides, carbonyls and RuO₄), all four methods put the way from the gaseous precursor to the film too far uphill, by a mean 1.6 to 1.9 eV a molecule (47% to 57% of the mean size). Their spread doesn't show this error, and how it's shared among the steps is unknown.", "That check is of clean faces. Among spectators only two values were checked, water's binding among O on Ru and CO's barrier to burning among O on Rh (with 0.44 of a layer, against the measured 0.5), and the mean absolute error was 0.18 eV (20% of the mean size) in rev-vdW-DF2, 0.33 (37%) in r²SCAN+rVV10, 0.18 (21%) in optB88-vdW and 0.27 (30%) in RPBE. These are too few for a pass.", "A lower arrangement may exist. A fragment that is no step's reactant has seldom had such a start.", "Of 161 random states and tops on covered faces, a search twice as long from another seed found one lower by over 0.1 eV for 29 (18%), by 1.12 eV at most, and only a higher one for 25. It found one for 1 of the 2 that had none.", "In 14 random cases with no spin in the narrower cells, VASP's r²SCAN+rVV10 gave the saddles' heights over their two ends within 0.008 eV of this program's on average (1.0% of their mean size), and 0.04 eV at worst."], "outcome": "Its barrier is unknown, which doesn't show that the step is slow. At the top that was found, a spectator had reacted or been pushed off, or an atom of the slab had left its site. That may mean that the layer leaves it no room or reacts with it, or only that the search failed.", "notes": ["Each method takes the free molecule at its own lowest spin, with 1 unpaired electron in rev-vdW-DF2, but 3 in r²SCAN+rVV10. On the surface they all began from rev-vdW-DF2's spin, so one that favours another may bind it too weakly, by up to several tenths of an eV.", "On the clean face's lowest proposed path DFT found no saddle, as it only falls towards the products, so there is no top to compare.", "Co(Me-amd)2* is bound differently on the clean face (Co to 2 Co and 4 Si; N to 1 Si (×2)), so the two faces' values are of unlike states."], "doubts": ["Some of these results are doubtful; see the notes after them."], "notes_on_the_results": {"doubts": ["In rev-vdW-DF2 1 of 4 starts of Co(Me-amd)2* didn't stay as they were. The lowest of those became Co(Me-amd)* + Me-amd*, 1.96 eV above the given state, which may be short-lived."]}, "run_times": ["a search for a fragment's layers with the learned potential PET-MAD (158 atoms): 3,680 s on 16 vCPUs (AMD EPYC).", "anneals by molecular dynamics, and relaxations with a learned potential, and not DFT (153 atoms): 101 s on one shared H100.", "relaxations with a learned potential, and not DFT (153 atoms): 2 s on one shared H100.", "rev-vdW-DF2 relaxation of a slab in our DFT code, 4 runs (153 atoms): 112 to 397 s each on 16 vCPUs (AMD EPYC, Intel Xeon).", "rev-vdW-DF2 single point on a slab in our DFT code, with a search for lower electronic states, 3 runs (153 atoms): 87 to 1,622 s each on 16 vCPUs (AMD EPYC, Intel Xeon).", "a search for a fragment's poses with the learned potential PET-MAD (175 atoms): 1,896 s on 16 vCPUs (AMD EPYC).", "a search for a step's saddles with the learned potential PET-MAD, 2 runs (175 to 184 atoms): 2,056 to 3,562 s each on 16 vCPUs (AMD EPYC).", "a search for a fragment's poses among spectators with the learned potential PET-MAD (184 atoms): 5,899 s on 16 vCPUs (Intel Xeon).", "rev-vdW-DF2 search for a saddle and its ends in our DFT code, with the learned potential PET-MAD choosing the steps (184 atoms): 7,658 s on 16 vCPUs (Intel Xeon).", "r²SCAN+rVV10 single point on a slab in our DFT code, with a search for lower electronic states (153 atoms): 370 s on 16 vCPUs (AMD EPYC).", "optB88-vdW single point on a slab in our DFT code, with a search for lower electronic states (153 atoms): 306 s on 16 vCPUs (Intel Xeon).", "RPBE single point on a slab in our DFT code, with a search for lower electronic states (153 atoms): 119 s on 16 vCPUs (AMD EPYC).", "rev-vdW-DF2 single point on a slab in our DFT code, with a search for lower electronic states (184 atoms): 611 s on 32 vCPUs (Intel Xeon).", "r²SCAN+rVV10 single point on a slab in our DFT code, with a search for lower electronic states (184 atoms): 901 s on 32 vCPUs (Intel Xeon).", "optB88-vdW single point on a slab in our DFT code, with a search for lower electronic states (184 atoms): 778 s on 32 vCPUs (Intel Xeon).", "RPBE single point on a slab in our DFT code, with a search for lower electronic states (184 atoms): 703 s on 32 vCPUs (Intel Xeon).", "rev-vdW-DF2 force constants of an adsorbate by finite differences in our DFT code, 6 runs (184 atoms): 2,042 to 4,550 s each on 16 vCPUs (Intel Xeon)."]}